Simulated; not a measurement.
{"formula": "Sc0.875Y0.125VO4", "space_group": "I4_1/amd", "property": "random alloy", "of": {"alloy": "Sc1-xYxVO4", "x": 0.125}, "method": {"name": "r²SCAN on a special quasirandom cell of 96 atoms, at 0 K and without the entropy of mixing; the gap is HSE06's without spin–orbit coupling, self-consistent on one k-point, plus what a dense mesh adds in the end members, and with degenerate band edges averaged", "program": "The DFT code, and icet 4.0 for the arrangement"}, "notes": ["A point with no name holds a band edge of an end member, and in the alloy may lie on a valley's slope.", "In our tests two codes' mixing energies differed by up to 1.3 meV per atom, which here would be 0.07 eV in the interaction parameter.", "The cell holds only 2 Y atoms, so it is a rough stand-in for a random alloy, above all for the bowing.", "The distances are means over each shared site's 8 nearest atoms.", "The formation energy is relative to hcp Sc (ferromagnetic in r²SCAN, unlike the real metal; the moments lower that metal by about 40 meV per Sc atom), hcp Y (ferromagnetic in r²SCAN, unlike the real metal; the moments lower that metal by about 40 meV per Y atom), bcc V and O₂ molecules.", "Coordinates of k are in the reciprocal axes of the conventional cell."], "caution": "Some of these results are doubtful; see the notes after them.", "values": {"band_gap_eV": 4.19, "band_gap_with_spin_orbit_eV": 4.19, "gap_type": null, "valence_top_at": "Γ", "conduction_bottom_at": "Γ", "gaps_to_the_conduction_edge_at_other_points_eV": {"near k = (0, 0, 0.19)": 4.35}, "bowing_at_this_x_eV": 0.15, "end_members_gaps_in_this_structure_eV": {"ScVO4": 4.16, "YVO4": 4.49}, "mixing_energy_meV_per_atom": 4.0, "interaction_parameter_eV_per_shared_site": 0.217, "formation_energy_eV_per_atom": -3.154, "density_g_per_cm3": 3.84, "volume_Å3_per_atom": 11.91, "volume_above_vegards_law_percent": 0.0, "mean_nearest_neighbour_distances_Å": {"Sc–O": 2.25, "Y–O": 2.34}}, "structure": {"origin_choice": 2, "cell": {"a": 6.825, "c": 6.137}, "sites": [[{"Sc": 0.875, "Y": 0.125}, "4a", 0, 0.75, 0.125], ["V", "4b", 0, 0.25, 0.375], ["O", "16h", 0, 0.0583, 0.1976]], "relaxed_in": "r²SCAN", "starting_structure": "one between the relaxed ScVO4 and YVO4, both begun in the structure of ScVO4, which is a measured one from the Crystallography Open Database"}, "ground_state": {"method": "r²SCAN", "program": "dft", "energy_above_hull_meV_per_atom": 4}, "notes_on_the_results": {"notes": ["The direct and indirect gaps are too close to tell which is the smaller.", "The structure is the supercell's average, in ScVO4's symmetry, and the atoms lie up to 0.12 Å from its sites. A learned potential took the relaxation's first steps, and DFT finished it."], "on_the_method": {"known_error": "In our tests on 35 oxides of early transition metals to which it gave over 4 eV, HSE06's gap was always wider than the measured one, mostly an edge of absorption, by 1.0 eV on average."}}, "run_times": {"this_property": ["r²SCAN single point, 3 runs (12 atoms): from 6 s (4×4×4 k-mesh, spin-polarised) to 9 s (256 k-points) on 4 vCPUs, summing to 21 s.", "r²SCAN relaxation (12 atoms, 4×4×4 k-mesh, 6 steps): 10 s on 4 vCPUs (Intel Xeon Platinum 8259CL).", "r²SCAN single point with band energies, 2 runs (12 atoms, 4×4×4 k-mesh): 7 s (bands at 50 k-points) and 10 s (bands at 3 k-points) on 4 vCPUs.", "The learned potential PET-OMat, first guess at the structure, which DFT may not use (12 atoms): 8 s on 4 vCPUs (AMD EPYC).", "r²SCAN single point, 3 runs (12 atoms): from 5 s (4×4×4 k-mesh) to 10 s (4×4×4 k-mesh, spin-polarised) on 4 vCPUs (AMD EPYC), summing to 22 s.", "r²SCAN relaxation (12 atoms, 4×4×4 k-mesh, 6 steps): 11 s on 4 vCPUs (AMD EPYC).", "r²SCAN relaxation (96 atoms, 2×2×2 k-mesh, 4 steps): 40 s on 16 vCPUs (AMD EPYC).", "r²SCAN single point with band energies, 5 runs (12 atoms): from 3 s (2×2×2 k-mesh, bands at 2 k-points) to 7 s (4×4×4 k-mesh, bands at 60 k-points) on 4 vCPUs (AMD EPYC), summing to 25 s.", "r²SCAN single point with band energies (96 atoms, 1 k-point, bands at 5 k-points): 27 s on 16 vCPUs (AMD EPYC).", "The learned potential PET-MAD, relaxations of the shaken end members, with the choice of their supercell (96 atoms): 64 s on 4 vCPUs (AMD EPYC).", "HSE06 single point with band energies, 4 runs (12 atoms, bands at 2 k-points): from 9 s (32 k-points) to 14 s (2×2×2 k-mesh) on 16 vCPUs (AMD EPYC), summing to 46 s.", "icet and the learned potential PET-MAD, search for a special quasirandom structure, and its relaxation to start DFT from (96 atoms): 49 s on 4 vCPUs (AMD EPYC).", "r²SCAN+SOC single point with band energies, 2 runs (12 atoms, 2×2×2 k-mesh, bands at 2 k-points): 5 to 6 s each on 4 vCPUs (AMD EPYC).", "HSE06 single point with unfolded bands (96 atoms, 1 k-point, bands at 2 k-points): 12 min on 16 vCPUs (AMD EPYC).", "Together these used 4.1 vCPU-hours.", "Its runs, timed or not, include those on its pure end members."]}}